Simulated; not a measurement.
{"material": "SnS on HfSeS", "family": "stacked monolayers of unlike semiconductors", "design": {"first": "HfSeS", "second": "SnS"}, "what": "The band offsets of one monolayer on another. The barrier for an electron is the second sheet's conduction edge less the first's, and for a hole the first's valence edge less the second's. Where a sheet's two faces are of different elements, the one named last faces the other sheet. A polar sheet's free structure may be given either way up. No sheet's stability was tested. Structures are Cartesian, in Å.", "method": "Each free sheet is relaxed in r²SCAN+rVV10 within its structure type, after a rough relaxation in PBEsol. Its band edges against the vacuum are HSE06's, with r²SCAN's shift by spin–orbit coupling. A slightly strained common cell, relaxed in r²SCAN+rVV10, adds the dipole that joining makes. It stands for a twisted or incommensurate stack, on which the spacing and binding depend. The sheets' mixing of states and screening of each other are left out, as are excitons, and an alloy is one ordered cell. All is in VASP, without spin polarisation.", "check_against_measurements": {"summary": "No barrier for electrons was scored against a measurement in this family. Five between dichalcogenides of Mo, W or Pt were missed by 0.07 eV on average (Baranowski 2017, Li 2021, Catanzaro 2023, Zhao 2024, Zhang 2025). The one that was found for another sheet, from MoS₂ into BN, is converted from two measurements for holes that disagree (Xing 2020, Huberich 2026), and the calculation is 1.3 eV under their mean. The barrier for holes failed its check, mostly through doubtful measurements that it missed by up to 2.8 eV, as from WSe₂ into SnS₂ (Zribi 2019). It was 0.4 to 0.5 eV too small into BN from three dichalcogenides (Ulstrup 2019, Sushko 2020, Magorrian 2022), and 0.4 too large from MoSe₂ into PbI₂ (Xiao 2020). From WS₂ into GaS it is 0.97 eV, against 0.58 for stoichiometric GaS and 0.92 for a sulphur-poor film (Lu 2021). The least change below is a guess from those misses. No binding energy was checked.", "properties": {"barrier for electrons": {"bar": "unchecked", "least_change_taken_as_resolved": "0.6 eV"}}, "failed": {"barrier for holes": "an error in a change of 1.12 eV, against a bar of 0.35 and 1.07 for predicting no change, mostly through three doubtful measurements among nine"}}, "first": {"name": "HfSeS", "formula": "HfSeS", "structure_type": "octahedra, like CdI₂", "edges_against_the_facing_vacuum_eV": {"r2SCAN": {"valence": -6.076, "conduction": -4.917}, "HSE06": {"valence": -6.325, "conduction": -4.769}, "HSE06_with_spin_orbit_shift": {"valence": -6.178, "conduction": -4.767}}, "edges_in_this_cell's_zone": ["Γ", "M"], "gap_eV": 1.411, "least_direct_gap_eV": 2.289, "vacuum_rise_from_far_to_facing_side_eV": -0.069, "before_relaxing": {"symbols": ["S", "Hf", "Se"], "cell": [[3.6465, 0.0, 0.0], [-1.82325, 3.157962, 0.0], [0.0, 0.0, 17.129279]], "positions": [[-0.0, 2.105308, 7.0], [0.0, 0.0, 8.438812], [1.82325, 1.052654, 10.129279]]}, "relaxed": {"symbols": ["S", "Hf", "Se"], "cell": [[3.689182, 0.0, 0.0], [-1.844591, 3.194925, 0.0], [0.0, 0.0, 16.992775]], "positions": [[-0.0, 2.12995, 7.0], [-0.0, 0.0, 8.385896], [1.844591, 1.064975, 9.992775]]}}, "second": {"name": "SnS", "formula": "SnS", "structure_type": "puckered, like black phosphorus", "edges_against_the_facing_vacuum_eV": {"r2SCAN": {"valence": -4.925, "conduction": -3.03}, "HSE06": {"valence": -5.128, "conduction": -2.912}, "HSE06_with_spin_orbit_shift": {"valence": -5.123, "conduction": -2.997}}, "edges_in_this_cell's_zone": ["0.56 Å⁻¹ from Γ", "0.66 Å⁻¹ from Γ"], "gap_eV": 2.126, "least_direct_gap_eV": 2.324, "vacuum_rise_from_far_to_facing_side_eV": -0.0, "before_relaxing": {"symbols": ["Sn", "S", "Sn", "S"], "cell": [[4.026, 0.0, 0.0], [0.0, 4.4408, 0.0], [0.0, 0.0, 16.5864]], "positions": [[0.0, 0.177632, 9.5864], [2.013, 2.042768, 9.5864], [2.013, 2.398032, 7.0], [0.0, -0.177632, 7.0]]}, "relaxed": {"symbols": ["Sn", "S", "Sn", "S"], "cell": [[3.966142, 0.0, 0.0], [0.0, 4.347258, 0.0], [0.0, 0.0, 16.953471]], "positions": [[0.0, 0.215361, 9.953471], [1.983071, 1.958268, 9.53263], [1.983071, 2.38899, 7.0], [0.0, 4.131897, 7.420841]]}}, "alignment": "type II, with electrons in HfSeS and holes in SnS, 0.59 eV apart", "barriers_from_first_into_second_eV": {"electron": 1.54, "hole": -0.825}, "stack": {"principal_strains": [[-0.0002, -0.0121], [0.0125, 0.0002]], "spacing_A": 3.276, "rigid_binding_meV_per_A2": 16.69, "rise_of_second_sheet_by_the_dipole_eV": -0.23, "before_relaxing": {"symbols": ["S", "Hf", "Se", "S", "Hf", "Se", "S", "Hf", "Se", "S", "Hf", "Se", "S", "Hf", "Se", "S", "Hf", "Se", "S", "Hf", "Se", "S", "Hf", "Se", "S", "Hf", "Se", "S", "Hf", "Se", "S", "Hf", "Se", "S", "Hf", "Se", "Sn", "S", "Sn", "S", "Sn", "S", "Sn", "S", "Sn", "S", "Sn", "S", "Sn", "S", "Sn", "S", "Sn", "S", "Sn", "S", "Sn", "S", "Sn", "S", "Sn", "S", "Sn", "S", "Sn", "S", "Sn", "S"], "cell": [[9.659072, 0.0, 0.0], [2.87936, 14.462827, 0.0], [0.0, 0.0, 23.825246]], "positions": [[9.752114, 11.248865, 9.992775], [9.078795, 13.257591, 8.606879], [7.685636, 11.65061, 7.0], [6.292477, 10.04363, 9.992775], [5.619158, 12.052355, 8.606879], [4.225998, 10.445375, 7.0], [9.032274, 7.633158, 9.992775], [8.358955, 9.641884, 8.606879], [6.965796, 8.034904, 7.0], [2.832839, 8.838394, 9.992775], [2.15952, 10.84712, 8.606879], [10.425433, 9.240139, 7.0], [5.572637, 6.427923, 9.992775], [4.899317, 8.436649, 8.606879], [3.506158, 6.829668, 7.0], [8.312434, 4.017452, 9.992775], [7.639115, 6.026178, 8.606879], [6.245956, 4.419197, 7.0], [2.112999, 5.222687, 9.992775], [1.43968, 7.231413, 8.606879], [9.705593, 5.624433, 7.0], [4.852796, 2.812216, 9.992775], [4.179477, 4.820942, 8.606879], [2.786318, 3.213961, 7.0], [7.592594, 0.401745, 9.992775], [6.919275, 2.410471, 8.606879], [5.526115, 0.80349, 7.0], [1.393159, 1.606981, 9.992775], [0.71984, 3.615707, 8.606879], [8.985753, 2.008726, 7.0], [7.012317, 13.659336, 9.992775], [3.459637, 1.205236, 8.606879], [4.945839, 14.061081, 7.0], [3.552679, 12.454101, 9.992775], [0.0, 0.0, 8.606879], [11.145273, 12.855846, 7.0], [5.081558, 11.10668, 13.871775], [7.525518, 10.023633, 14.292616], [7.920058, 10.202753, 16.825246], [8.66909, 12.735413, 16.404405], [9.06363, 12.914533, 13.871775], [11.50759, 11.831486, 14.292616], [11.90213, 12.010607, 16.825246], [12.651162, 14.543266, 16.404405], [2.794414, 5.68312, 13.871775], [5.238374, 4.600073, 14.292616], [5.632914, 4.779193, 16.825246], [6.381946, 7.311853, 16.404405], [6.776486, 7.490973, 13.871775], [9.220446, 6.407926, 14.292616], [9.614986, 6.587047, 16.825246], [10.364018, 9.119706, 16.404405], [10.758558, 9.298827, 13.871775], [3.543446, 8.21578, 14.292616], [3.937986, 8.3949, 16.825246], [4.687018, 10.92756, 16.404405], [0.50727, 0.25956, 13.871775], [5.83059, 13.63934, 14.292616], [6.22513, 13.81846, 16.825246], [4.094802, 1.888293, 16.404405], [4.489342, 2.067413, 13.871775], [6.933302, 0.984367, 14.292616], [7.327842, 1.163487, 16.825246], [8.076874, 3.696146, 16.404405], [8.471414, 3.875267, 13.871775], [1.256302, 2.79222, 14.292616], [1.650842, 2.97134, 16.825246], [2.399874, 5.504, 16.404405]]}, "relaxed": {"symbols": ["S", "Hf", "Se", "S", "Hf", "Se", "S", "Hf", "Se", "S", "Hf", "Se", "S", "Hf", "Se", "S", "Hf", "Se", "S", "Hf", "Se", "S", "Hf", "Se", "S", "Hf", "Se", "S", "Hf", "Se", "S", "Hf", "Se", "S", "Hf", "Se", "Sn", "S", "Sn", "S", "Sn", "S", "Sn", "S", "Sn", "S", "Sn", "S", "Sn", "S", "Sn", "S", "Sn", "S", "Sn", "S", "Sn", "S", "Sn", "S", "Sn", "S", "Sn", "S", "Sn", "S", "Sn", "S"], "cell": [[9.659072, 0.0, 0.0], [2.87936, 14.462827, 0.0], [0.0, 0.0, 23.221806]], "positions": [[9.749543, 11.24323, 10.041357], [9.076989, 13.261695, 8.639627], [7.695214, 11.649525, 7.02559], [6.283422, 10.041101, 10.03576], [5.618865, 12.055099, 8.628865], [4.230326, 10.447414, 7.020741], [9.022869, 7.626722, 10.040668], [8.361296, 9.637866, 8.643483], [6.969934, 8.04421, 7.015162], [2.823972, 8.836097, 10.038997], [2.16019, 10.845951, 8.637807], [10.428008, 9.245701, 7.019665], [5.562247, 6.419856, 10.023648], [4.899235, 8.433382, 8.634278], [3.509534, 6.84112, 7.010959], [8.305935, 4.021626, 10.008954], [7.636049, 6.028287, 8.616681], [6.2522, 4.422875, 7.0], [2.106598, 5.220452, 10.011518], [11.09532, 7.231103, 8.625771], [9.709368, 5.633437, 7.006395], [4.854216, 2.82009, 10.013741], [4.178556, 4.821693, 8.611387], [2.794013, 3.209873, 7.00253], [7.583604, 0.409042, 10.038646], [6.920813, 2.415192, 8.615814], [5.533429, 0.798045, 7.014593], [1.393608, 1.615399, 10.030127], [0.720789, 3.61952, 8.616561], [8.996807, 2.001237, 7.011294], [7.002133, 13.663574, 10.035948], [3.457318, 1.20605, 8.623763], [4.945538, 14.060768, 7.018138], [3.552009, 12.45206, 10.038804], [9.654765, 0.001773, 8.641947], [11.149723, 12.856575, 7.025947], [5.085378, 11.089611, 13.292095], [7.529829, 10.043751, 13.676919], [7.937396, 10.195722, 16.213296], [8.657181, 12.749263, 15.827445], [9.068826, 12.906826, 13.288173], [11.499142, 11.84196, 13.661643], [11.909048, 12.001861, 16.20577], [0.098749, 0.087866, 15.828836], [2.808554, 5.679654, 13.338274], [5.242433, 4.600793, 13.659514], [5.635094, 4.770124, 16.207314], [6.373403, 7.316535, 15.823582], [6.80011, 7.495036, 13.289218], [9.226074, 6.40373, 13.671322], [9.622935, 6.580861, 16.213951], [10.360957, 9.122703, 15.81592], [10.766453, 9.290683, 13.274352], [3.543555, 8.229172, 13.684942], [3.949047, 8.388638, 16.220038], [4.674858, 10.937372, 15.833605], [0.509531, 0.244857, 13.287484], [5.817681, 13.646284, 13.670468], [6.232502, 13.805384, 16.214545], [4.084357, 1.892536, 15.86276], [4.480804, 2.04367, 13.319819], [6.91928, 1.0062, 13.678571], [7.33231, 1.146798, 16.221806], [8.07239, 3.702183, 15.893756], [8.469789, 3.853388, 13.357782], [1.257346, 2.804434, 13.668358], [1.655167, 2.956614, 16.216623], [2.393963, 5.509709, 15.870958]]}}, "run_times": ["r²SCAN+rVV10 relaxation of a free sheet in VASP, on 9×9 k-points (3 atoms): 1,118 s on 16 vCPUs (AMD EPYC).", "r²SCAN and HSE06 bands of a free sheet in VASP, on 12×12 k-points, 2 runs (3 to 4 atoms): 145 to 526 s each on 16 vCPUs (AMD EPYC, Intel Xeon).", "r²SCAN bands of a free sheet with spin–orbit coupling in VASP, on 24×24 k-points (3 atoms): 318 s on 16 vCPUs (Intel Xeon).", "r²SCAN+rVV10 relaxation of a free sheet in VASP, on 8×8 k-points (4 atoms): 1,563 s on 16 vCPUs (AMD EPYC).", "r²SCAN bands of a free sheet with spin–orbit coupling in VASP, on 36×36 k-points (4 atoms): 2,094 s on 16 vCPUs (AMD EPYC).", "r²SCAN+rVV10 search for the stack's spacing in VASP, on 3×2 k-points (68 atoms): 2,411 s on 60 vCPUs (Intel Xeon).", "r²SCAN+rVV10 relaxation of the stack in VASP, on 3×2 k-points, 2 runs (68 atoms): 1,362 to 2,720 s each on 60 vCPUs (AMD EPYC).", "r²SCAN+rVV10 energy and dipole of the stack in VASP, on 3×2 k-points (68 atoms): 1,471 s on 60 vCPUs (AMD EPYC).", "r²SCAN+rVV10 energy and dipole of the stack's lower sheet in VASP, on 3×2 k-points (36 atoms): 401 s on 60 vCPUs (AMD EPYC).", "r²SCAN+rVV10 energy and dipole of the stack's upper sheet in VASP, on 3×2 k-points (32 atoms): 469 s on 60 vCPUs (AMD EPYC)."]}